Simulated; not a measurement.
{"formula": "LiMo2O4", "space_group": "C2/c", "property": "relaxed structure and formation energy", "method": {"name": "r²SCAN+U (U = 2.7 eV on Mo)", "program": "our DFT code", "known_error": "On oxides and halides with a U in our tests, it missed measured formation enthalpies by 0.03 eV per atom and volumes by 1% on average. Its competing phases and elements may have used any of our builds. Put on one zero, their energies agreed within 0.13 meV per atom in nine of ten, but about one magnetic run in fifty ended in another state."}, "notes": ["DFT took every step of the relaxation. No distortion of lower symmetry was looked for, except any that an order of spins or orbitals brings, so the crystal may be unstable against one.", "The hull is built from a list of measured and predicted phases of these elements, in the same method. Most of those were relaxed by a learned potential and then loosely by DFT, which in a few left the potential's cell as it was.", "The energies of the metals with a U, and of O₂, F₂ and Cl₂, each have a shift that is fitted to measured formation enthalpies.", "A label such as Mo1 counts that element's sites, in the structure's order.", "The formation energy is relative to bcc Li, Mo's fitted energy and O₂'s fitted energy.", "In r²SCAN+U, our DFT code puts Mo₂O₃, of which our lists have no measured sample, 0.2 eV per Mo below a mixture of Mo and MoO₂, with the metal at its fitted energy. VASP, whose U acts on other orbitals, puts it 0.1 eV above. So the energy of a reaction in which trivalent Mo changes its valence is unsure by a few tenths of an eV per Mo, which can bear on the energy above the hull.", "Its gap is called direct or indirect in the zone of the magnetic cell, which is twice as large as the crystal's primitive cell and folds its bands.", "The gap in r²SCAN+U may be too narrow, but a U on Mo or W can also open a gap in a crystal that is really a metal.", "r²SCAN+U can choose the wrong magnetic order, or give one to a crystal that really has none."], "caution": "Some of these results are doubtful; see the notes after them.", "structure": {"cell": {"a": 8.701, "b": 8.674, "c": 6.09, "beta": 133.53}, "sites": [["Li", "4e", 0, 0.381, 0.25], ["Mo", "4a", 0, 0, 0], ["Mo", "4c", 0.25, 0.25, 0], ["O", "8f", -0.0062, 0.2458, 0.5221], ["O", "8f", 0.2354, 0.0169, 0.9814]], "relaxed_in": "r²SCAN+U (U = 2.7 eV on Mo)", "before_relaxation": {"source": "a calculated one from the Materials Project", "space_group": "C2/c", "cell": {"a": 8.86, "b": 8.867, "c": 6.344, "beta": 133.58}, "sites": [["Li", "4e", 0, 0.3691, 0.25], ["Mo", "4a", 0, 0, 0], ["Mo", "4c", 0.25, 0.25, 0], ["O", "8f", 0.0088, 0.2319, 0.5287], ["O", "8f", 0.2182, 0.0046, 0.9694]]}}, "values": {"formation_energy_eV_per_atom": -2.023, "energy_above_hull_meV_per_atom": 33, "band_gap_eV": 1.46, "gap_is_direct": false, "least_direct_gap_eV": 1.53, "density_g_per_cm3": 5.24, "volume_Å3_per_atom": 11.9, "magnetic_order": "antiferromagnetic", "kind_of_order_is_decided_in_this_method": true, "net_moment_μB_per_formula_unit": 0.0, "dimensions_of_bonding": 3, "is_polar": false, "nearest_neighbours_Å": {"Mo–O": 2.02, "Li–O": 2.04}, "neighbours": {"Li": "4 O (2 at 2.04 and 2 at 2.06 Å) [LiO₄ tetrahedron]", "Mo1": "6 O (4 at 2.13 and 2 at 2.14 Å) [MoO₆ octahedron, angles 82 to 98°]", "Mo2": "6 O (2 at 2.02, 2 at 2.03 and 2 at 2.12 Å) [MoO₆ octahedron, angles 81 to 99°]", "O1": "3 Mo (1 at 2.03, 1 at 2.12 and 1 at 2.14 Å) and 1 Li at 2.06 Å", "O2": "3 Mo (1 at 2.02 and 2 at 2.13 Å) and 1 Li at 2.04 Å"}, "shortest_distances_of_other_pairs_Å": {"Mo–Mo": 3.05, "Li–Mo": 3.57, "Li–Li": 3.68}, "lowest_mixture_of_other_formulas": [{"formula": "Mo2O3", "space_group": "R-3c", "share_of_atoms": 0.476, "formation_energy_eV_per_atom": -1.926, "structure_is_by_analogy": true}, {"formula": "Li2MoO4", "space_group": "R-3", "share_of_atoms": 0.333, "formation_energy_eV_per_atom": -2.242, "structure_is_from": "the Materials Project"}, {"formula": "LiMoO2", "space_group": "R-3m", "share_of_atoms": 0.191, "formation_energy_eV_per_atom": -2.058, "structure_is_from": "the Materials Project"}], "energy_above_that_mixture_meV_per_atom": 33}, "notes_on_the_results": {"notes": ["The crystal's structure is within 0.1 Å of space group Imma.", "Through its 4 O, Li shares corners with 12 Mo. Through its 6 O, each Mo shares edges with 6 Mo, and corners with 6 Li.", "Another structure of this formula, one built by analogy with a form of LiCr₂O₄, in space group Pnma, lies 19 meV per atom below the crystal. That structure has a formation energy of −2.042 eV per atom and 11.6 Å³ per atom, and is listed with 28 atoms in its primitive cell. On its own mesh of k-points, that structure's gap is 0.5 eV in r²SCAN+U (a full calculation may find another magnetic order, and a gap that differs by about 1 eV).", "In its magnetic order, a distortion shifts atoms by up to 0.05 Å, which is averaged out in the structure that is given.", "Occupations of the d shells' natural orbitals, out of 1 for each spin, with U = 2.7 eV on Mo: Mo2, majority 0.99, 0.97, 0.38, 0.34, 0.30 and minority 0.33, 0.31, 0.20, 0.17, 0.15; Mo1, majority 0.98, 0.96, 0.94, 0.31, 0.30 and minority 0.27, 0.26, 0.13, 0.12, 0.11.", "The electrons with a U may settle in several states, and this is the lowest that a search found in this cell.", "A U works against bonds between atoms of Mo or W, and favours moments in their place. In our tests the U stretched the Mo–Mo pairs of four halides 0.6 to 0.7 Å beyond their measured lengths, which r²SCAN alone missed by 0.2 to 0.3. It stretched two other crystals' by 0.2, and left several as they were. In this crystal, atoms of Mo or W have moments, and their polyhedra share edges or faces. Not all such neighbours really bond. But if these do, their moments, their couplings and the gap may be false, and a form with shorter bonds may be more stable. An oxide may also seem much more stable than it is: of 36 with such moments, the U lowered the energy above the hull in 28, and by over 100 meV per atom in 11."]}, "run_times": {"relaxation_and_ground_state": ["The learned potential PET-MAD, first guess at the structure, which DFT may not use (14 atoms): 14 s on 4 vCPUs (AMD EPYC).", "Our DFT code, r²SCAN+U single point, 11 runs (spin-polarised): from 7 s (14 atoms, 60 k-points) to 31 s (14 atoms, 4×4×4 k-mesh) on 4 vCPUs, summing to 2.8 min.", "Our DFT code, r²SCAN+U single point (14 atoms, 4×4×4 k-mesh, spin-polarised): 13 s on 16 vCPUs (Intel Xeon).", "Our DFT code, r²SCAN+U single point, 2 runs (14 atoms, 4×4×4 k-mesh, spin-polarised): 3 s each on one H100 GPU.", "Our DFT code, r²SCAN+U search for the lowest filling of the orbitals, 6 runs (spin-polarised, light settings): from 13 s (28 atoms, 8 k-points) to 7.0 min (14 atoms, 3×3×3 k-mesh) on 4 vCPUs, summing to 14 min.", "Our DFT code, r²SCAN+U relaxation, 12 runs (spin-polarised): from 14 s (14 atoms, 36 k-points, 7 steps) to 21 min (28 atoms, 60 k-points, 15 steps) on 4 vCPUs, summing to 38 min.", "Our DFT code, r²SCAN+U relaxation, 6 runs (spin-polarised): from 10 s (14 atoms, 6×6×6 k-mesh, 2 steps) to 97 s (28 atoms, 60 k-points, 15 steps) on 16 vCPUs, summing to 3.3 min.", "Our DFT code, r²SCAN+U relaxation, 6 runs (28 atoms, spin-polarised): from 4 s (108 k-points, 2 steps) to 7 s (30 k-points, 13 steps) on one H100 GPU, summing to 33 s.", "Our DFT code, r²SCAN+U single point, 20 runs (14 atoms): from 11 s (60 k-points, light settings) to 75 s (60 k-points, spin-polarised) on 4 vCPUs (Intel Xeon), summing to 8.6 min.", "Our DFT code, r²SCAN+U single point, 41 runs (spin-polarised, light settings): from 6 s (28 atoms, 36 k-points) to 61 s (28 atoms, 90 k-points) on 16 vCPUs, summing to 12 min.", "Our DFT code, r²SCAN+U relaxation, 8 runs (spin-polarised): from 30 s (14 atoms, 60 k-points, 11 steps) to 1.7 min (14 atoms, 5×5×5 k-mesh, 15 steps) on 16 vCPUs (Intel Xeon), summing to 8.2 min.", "Our DFT code, r²SCAN+U single point with band energies, 2 runs (28 atoms, 108 k-points, spin-polarised): 4 s (bands at 40 k-points) and 5 s (bands at 90 k-points) on one H100 GPU.", "Our DFT code, r²SCAN+U single point with band energies (28 atoms, 108 k-points, bands at 10 k-points, spin-polarised): 43 s on 16 vCPUs (Intel Xeon).", "Together these used 11 vCPU-hours and 48 s of an H100."]}}